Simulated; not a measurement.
{"title": "H₂O(g) + CH₃* → OH* + CH₄(g), at a surface In atom on otherwise H-covered InN(0001)", "sort": "exchange with a surface group", "process": "epitaxy on InN from the vapour, or its doping, pretreatment or contamination", "equation": "H₂O(g) + CH₃* → OH* + CH₄(g)", "surface": "H-covered InN(0001): the face that ends in In. Three top atoms in four bear H, except at the reacting site. The site is two neighbouring top atoms (In and In), of which the first bears CH₃ and the second H. The step takes place at the first of those two atoms. In the equation, * marks a group on the surface.", "molecules": ["water"], "series": [{"series": "exchange with a surface group, as the crystal changes (reaction: H₂O(g) + CH₃* → OH* + CH₄(g); face: (0001); cover of the other sites: H; other atom's group: H)", "what_changes": "the crystal", "here": "InN, at a surface In atom, with one top atom in four uncovered"}, {"series": "exchange with a surface group, as the reaction changes (crystal: InN; face: (0001); cover of the other sites: H; other atom's group: H; at a surface In atom, with one top atom in four uncovered)", "what_changes": "the reaction", "here": "H₂O(g) + CH₃* → OH* + CH₄(g)"}], "method": {"slab": "The slab has 8 atomic layers, and was built at the bulk's r²SCAN+rVV10 lattice constants. Its lowest two layers are held, as is the underside's ending of H on three dangling bonds in four and BF₃ on the fourth. The top's reconstruction and cover were chosen, and weren't tested against others. For this record DFT relaxed all but the 45 held atoms of the slab's 129 (In₄₈B₃CH₂₀N₄₈F₉), in a periodic cell of 12.25 by 12.25 Å at 120° (1.30 nm²) that is 27.5 Å high.", "dft": "Plane-wave PAW DFT in our DFT code, with a cutoff of 570 eV (around which the plane waves fade out), a 2×2 mesh of k-points shifted from Γ by 0.5 and 0.5 of a step, Gaussian smearing of 0.02 eV and a dipole correction. Each gas is one molecule in a box, at the same cutoff. Structures were converged on r²SCAN+rVV10's own forces, to 0.03 eV/Å unless a doubt says otherwise, by our optimiser, in which a learned potential only chooses the next point. Each energy is then a single point with a search for lower electronic states, magnetic ones included. The values in HSE06-D3(BJ), rev-vdW-DF2, RPBE and ωB97M-V are such single points on r²SCAN+rVV10's structures, and not those methods' own minima or saddles. RPBE has no dispersion term, so can put a state that dispersion binds, as it does a large adsorbed molecule, far too high.", "search": "Paths were searched with the potential PET-MAD (PET-MAD-S 1.6, learned from r²SCAN without spin), with D3(BJ) added. From 1 choice of reacting atoms it relaxed 100 poses with the bonds half made, tried to climb from 6 of them to saddles, and drove the bonds from 10 other starts, and found 14 paths, repeats included. 2 of the lowest paths were then tried in DFT. The record gives one that runs downhill from the gas if there is one, and otherwise the lowest, preferring those without side reactions. Each saddle has a negative curvature in DFT, and was followed down on both sides. A lower path, or another reaction altogether, may exist. Any barrier between the gas and the path's start wasn't searched for in DFT.", "zero_point_terms": "They are harmonic, from the vibrations of 11 atoms at and around the reacting bonds, with all the others held. Each is for r²SCAN+rVV10's own states, and needn't suit a method whose value is between others.", "warnings": "The optimiser's points go through the program's interface for dynamics, which can warn of a trajectory's energy whenever the search jumps to an unrelated structure. A real change of electronic state at a given structure shows against its single point, and is then listed as a doubt."}, "known_errors": ["This sort of step hasn't been checked against measurements. Where 17 of our saddles' energies from the gas were set against experiments, mostly for small molecules on silicon and metals, r²SCAN+rVV10 was off by 0.38 eV on average (70% of their mean size), and too low in 16. On the same structures the error was 0.30 eV (55%) in rev-vdW-DF2, 0.28 eV (51%) in RPBE.", "In 94 random steps of this kind, a second search with two to four times the tries found a path more than 0.1 eV lower, or one with no barrier, in 6, where barriers averaged 1.0 eV. Six slower ones hadn't ended, and neither search can find a mechanism that wasn't among its routes.", "On our structures, mostly of non-metals, VASP's single points repeated 133 of r²SCAN+rVV10's barriers to 0.008 eV on average (1% of their mean size), and 159 reaction energies to 0.012 eV (1%). A finer k-mesh moved such values by under 0.01 eV on average (under 1%), and by 0.17 eV at most.", "Energies are electronic ones, extrapolated to no smearing, with no zero-point, thermal or entropy terms and no spin–orbit coupling. They hold for this slab and coverage, and the slab's size wasn't varied for this case."], "reacting_bonds": {"site_and_mechanism": "the molecule's H atom bonds to the surface group's C atom, and the rest of the molecule stays on the surface", "bonds_to_form": ["H131–C126"], "bonds_to_break": ["O130–H131", "In6–C126"], "pairs_that_the_search_drew_together": ["O130–In6"]}, "outcome": "One saddle was found on the path.", "values": [{"quantity": "barrier", "definition": "The energy of the saddle less that of the path's start.", "eV": {"r²SCAN+rVV10": 0.73, "HSE06-D3(BJ)": 0.84, "rev-vdW-DF2": 0.72, "RPBE": 0.8, "ωB97M-V": 0.93}, "agreement": "The slab's 4 methods with dispersion span 0.21 eV, or 29% of r²SCAN+rVV10's value.", "zero_point_term_to_add_eV": {"r²SCAN+rVV10": -0.13}}, {"quantity": "saddle's energy from the gas", "definition": "The energy of the saddle less that of the reactants apart. It's negative where the saddle lies below the gas's level.", "eV": {"r²SCAN+rVV10": -0.41, "HSE06-D3(BJ)": -0.24, "rev-vdW-DF2": -0.2, "RPBE": 0.31, "ωB97M-V": -0.23}, "agreement": "The slab's 4 methods with dispersion agree on the sign, and span 0.21 eV, or 51% of r²SCAN+rVV10's value. RPBE, without dispersion, has the opposite sign to r²SCAN+rVV10.", "zero_point_term_to_add_eV": {"r²SCAN+rVV10": -0.03}}, {"quantity": "reverse barrier", "definition": "The energy of the saddle less that of the path's end.", "eV": {"r²SCAN+rVV10": 0.56, "HSE06-D3(BJ)": 0.58, "rev-vdW-DF2": 0.57, "RPBE": 0.69, "ωB97M-V": 0.66}, "agreement": "The slab's 4 methods with dispersion span 0.10 eV, or 18% of r²SCAN+rVV10's value.", "zero_point_term_to_add_eV": {"r²SCAN+rVV10": -0.1}}, {"quantity": "adsorption energy", "definition": "The energy of the path's start less that of the reactants apart. It's negative where the gas binds, before it reacts. Only places near the reacting sites were searched.", "eV": {"r²SCAN+rVV10": -1.14, "HSE06-D3(BJ)": -1.07, "rev-vdW-DF2": -0.92, "RPBE": -0.49, "ωB97M-V": -1.17}, "agreement": "The slab's 4 methods with dispersion agree on the sign, and span 0.25 eV, or 22% of r²SCAN+rVV10's value. RPBE, without dispersion, has the same sign as r²SCAN+rVV10.", "zero_point_term_to_add_eV": {"r²SCAN+rVV10": 0.1}}, {"quantity": "reaction energy", "definition": "The energy of the products apart less that of the reactants apart. It's negative where the step releases energy. The surface after was relaxed from this path's end, and may not be in its lowest form.", "eV": {"r²SCAN+rVV10": -1.0, "HSE06-D3(BJ)": -0.76, "rev-vdW-DF2": -0.85, "RPBE": -0.8, "ωB97M-V": -0.89}, "agreement": "The slab's 4 methods with dispersion agree on the sign, and span 0.24 eV, or 24% of r²SCAN+rVV10's value. RPBE, without dispersion, has the same sign as r²SCAN+rVV10.", "zero_point_term_to_add_eV": {"r²SCAN+rVV10": 0.04}}, {"quantity": "reaction energy before anything leaves", "definition": "The energy of the path's end less that of the reactants apart.", "eV": {"r²SCAN+rVV10": -0.97, "HSE06-D3(BJ)": -0.81, "rev-vdW-DF2": -0.77, "RPBE": -0.38, "ωB97M-V": -0.9}, "agreement": "The slab's 4 methods with dispersion agree on the sign, and span 0.20 eV, or 21% of r²SCAN+rVV10's value. RPBE, without dispersion, has the same sign as r²SCAN+rVV10.", "zero_point_term_to_add_eV": {"r²SCAN+rVV10": 0.06}}, {"quantity": "desorption energy of what leaves", "definition": "The energy of the products apart less that of the path's end. It includes the surface's relaxation afterwards, and no barrier to it was searched for.", "eV": {"r²SCAN+rVV10": -0.03, "HSE06-D3(BJ)": 0.05, "rev-vdW-DF2": -0.08, "RPBE": -0.42, "ωB97M-V": 0.01}, "agreement": "The slab's 4 methods with dispersion disagree on the sign, and span 0.13 eV.", "zero_point_term_to_add_eV": {"r²SCAN+rVV10": -0.02}}], "rate_constants": {"about": "log₁₀ of rates in s⁻¹ over one saddle at one site, by harmonic transition-state theory. Each takes its method's energies, and r²SCAN+rVV10's quantum vibrations of the atoms that the zero-point terms cover, with those under 50 cm⁻¹ raised to that. The spread is that of the methods with dispersion. It isn't the whole error, since tunnelling, other paths, anharmonic motion and the other atoms' entropy are left out. None is given where a barrier is too low for the theory, or from a molecule that the method binds by under 3kT. They haven't been checked against measurements, and aren't rates of growth or etching.", "tables": [{"of": "From the gas over the saddle. It's for a free site and an ideal gas at 1 Torr, and holds while adsorbed molecules mostly desorb again. None is given where they would mostly fill the site.", "rates": [{"celsius": 400, "log10_per_second": {"r²SCAN+rVV10": null, "HSE06-D3(BJ)": 3.9, "rev-vdW-DF2": 3.6, "RPBE": -0.2, "ωB97M-V": 3.9}}, {"celsius": 550, "log10_per_second": {"r²SCAN+rVV10": 4.6, "HSE06-D3(BJ)": 3.6, "rev-vdW-DF2": 3.3, "RPBE": 0.3, "ωB97M-V": 3.6}, "spread_in_decades": 1.3}, {"celsius": 700, "log10_per_second": {"r²SCAN+rVV10": 4.3, "HSE06-D3(BJ)": 3.4, "rev-vdW-DF2": 3.2, "RPBE": 0.6, "ωB97M-V": 3.4}, "spread_in_decades": 1.1}]}, {"of": "From the path's start over the saddle. The molecule can desorb instead, so this doesn't rank gases by how readily they react.", "rates": [{"celsius": 400, "log10_per_second": {"r²SCAN+rVV10": 7.9, "HSE06-D3(BJ)": 7.1, "rev-vdW-DF2": 8.0, "RPBE": 7.4, "ωB97M-V": 6.4}, "spread_in_decades": 1.6}, {"celsius": 550, "log10_per_second": {"r²SCAN+rVV10": 8.7, "HSE06-D3(BJ)": 8.1, "rev-vdW-DF2": 8.8, "RPBE": 8.3, "ωB97M-V": 7.5}, "spread_in_decades": 1.3}, {"celsius": 700, "log10_per_second": {"r²SCAN+rVV10": 9.3, "HSE06-D3(BJ)": 8.7, "rev-vdW-DF2": 9.3, "RPBE": 8.9, "ωB97M-V": 8.2}, "spread_in_decades": 1.1}]}]}, "states": {"about": "All of these are r²SCAN+rVV10's, unless a key names another method. An atom's number is its place in the cell, and a bonded neighbour is any atom within about 1.3 times the sum of the covalent radii, which at a saddle can be a mere contact. Energies count from the surface before the step, with any arriving gas far away. An imaginary wavenumber is from DFT's curvature along a direction that the optimiser's model gave, so its size is a lower limit. Stiff vibrations are the harmonic ones above 1300 cm⁻¹, of the atoms around the reacting bonds alone. A slab's gap and edges are those of the whole thin slab at its k-points, surface states and underside included, so they aren't the material's own. Those points omit Γ, so they can overstate even the slab's gap, and serve only to compare states. Where a molecule has no bound empty level, its LUMO is a state of its box. The dipole is the whole cell's, and is positive where its positive end is on top.", "in_order": [{"state": "the surface before the step", "is": "a minimum", "lengths_Å": {"In6–C126": 2.17}, "stiff_vibrations_per_cm": [1440, 1446, 3040, 3124, 3140], "bonded_neighbours_Å": {"In6": "C126 2.17, N17 2.19, N16 2.21, N20 2.21", "C126": "H129 1.09, H128 1.09, H127 1.09, In6 2.17"}, "bader_charges_e": {"In6": 1.44, "C126": -0.38}, "gap_eV": {"r²SCAN+rVV10": 1.37, "HSE06-D3(BJ)": 1.99}, "band_edges_from_the_vacuum_eV": {"r²SCAN+rVV10": {"highest_filled": -6.52, "lowest_empty": -5.15}, "HSE06-D3(BJ)": {"highest_filled": -6.97, "lowest_empty": -4.98}}, "dipole_e_Å": 0.85}, {"state": "the arriving gas", "is": "a molecule of H₂O", "lengths_Å": {"O130–H131": 0.96}, "stiff_vibrations_per_cm": [1642, 3812, 3915], "bonded_neighbours_Å": {"O130": "H131 0.96, H132 0.96", "H131": "O130 0.96"}, "bader_charges_e": {"O130": -1.14, "H131": 0.57}, "homo_lumo_gap_eV": {"r²SCAN+rVV10": 7.22, "HSE06-D3(BJ)": 7.97}}, {"state": "the path's start", "is": "a minimum", "energy_eV": -1.14, "lengths_Å": {"H131–C126": 2.44, "O130–H131": 0.97, "In6–C126": 2.18, "O130–In6": 3.92}, "stiff_vibrations_per_cm": [1458, 1460, 1618, 3015, 3104, 3112, 3642, 3730], "bonded_neighbours_Å": {"In6": "C126 2.18, N17 2.19, N16 2.20, N20 2.20", "C126": "H127 1.09, H129 1.09, H128 1.09, In6 2.18", "O130": "H131 0.97, H132 0.97, In1 2.30", "H131": "O130 0.97"}, "bader_charges_e": {"In6": 1.45, "C126": -0.4, "O130": -1.2, "H131": 0.62, "sum over the atoms from the gas": 0.04}, "gap_eV": {"r²SCAN+rVV10": 1.38, "HSE06-D3(BJ)": 2.01}, "dipole_e_Å": 1.11, "other_bonds_since_the_reactants": "In1–O130 formed"}, {"state": "the saddle", "is": "a saddle", "energy_eV": -0.41, "lengths_Å": {"H131–C126": 1.36, "O130–H131": 1.3, "In6–C126": 2.38, "O130–In6": 3.22}, "angles_deg": {"O130–H131–C126": 163, "In6–C126–H131": 72}, "imaginary_wavenumber_per_cm": 1191, "stiff_vibrations_per_cm": [1449, 1508, 1590, 2976, 3057, 3135, 3794], "bonded_neighbours_Å": {"In6": "N16 2.14, N17 2.14, N20 2.17, C126 2.38", "C126": "H128 1.09, H129 1.09, H127 1.10, H131 1.36, In6 2.38", "O130": "H132 0.96, In1 2.12", "H131": "C126 1.36"}, "bader_charges_e": {"In6": 1.55, "C126": -0.47, "O130": -1.21, "H131": 0.44}, "gap_eV": {"r²SCAN+rVV10": 1.38, "HSE06-D3(BJ)": 2.01}, "dipole_e_Å": 1.05, "other_bonds_since_the_reactants": "In1–O130 formed"}, {"state": "the path's end", "is": "a minimum", "energy_eV": -0.97, "lengths_Å": {"H131–C126": 1.1, "O130–H131": 2.15, "In6–C126": 2.76, "O130–In6": 3.73}, "bonded_neighbours_Å": {"In6": "N16 2.10, N17 2.11, N20 2.13", "C126": "H129 1.09, H128 1.09, H127 1.09, H131 1.10", "O130": "H132 0.96, In1 2.03", "H131": "C126 1.10"}, "bader_charges_e": {"In6": 1.53, "C126": -0.14, "O130": -1.23, "H131": 0.09}, "gap_eV": {"r²SCAN+rVV10": 1.36, "HSE06-D3(BJ)": 1.99}, "dipole_e_Å": 0.93, "other_bonds_since_the_reactants": "In1–O130 formed"}, {"state": "the surface after the step", "is": "a minimum", "lengths_Å": {"O130–In6": 2.22}, "stiff_vibrations_per_cm": [3779], "bonded_neighbours_Å": {"In6": "N16 2.13, N17 2.14, N20 2.18, O130 2.22", "O130": "H132 0.96, In6 2.22, In1 2.23"}, "bader_charges_e": {"In6": 1.61, "O130": -1.26}, "gap_eV": {"r²SCAN+rVV10": 1.35, "HSE06-D3(BJ)": 1.98}, "band_edges_from_the_vacuum_eV": {"r²SCAN+rVV10": {"highest_filled": -6.38, "lowest_empty": -5.02}, "HSE06-D3(BJ)": {"highest_filled": -6.81, "lowest_empty": -4.84}}, "dipole_e_Å": 0.95, "other_bonds_since_the_reactants": "In1–O130 formed"}, {"state": "the leaving gas", "is": "a molecule of CH₄", "lengths_Å": {"H131–C126": 1.09}, "bonded_neighbours_Å": {"C126": "H129 1.09, H127 1.09, H131 1.09, H128 1.09", "H131": "C126 1.09"}, "bader_charges_e": {"C126": 0.02, "H131": 0.0}, "homo_lumo_gap_eV": {"r²SCAN+rVV10": 9.74, "HSE06-D3(BJ)": 10.18}}]}, "structures": {"about": "Positions in Å of the reacting groups and the atoms that hold them, with the vacuum along +z. The slab is periodic in its plane, so two bonded atoms may be printed a cell apart. The minima and saddles are r²SCAN+rVV10's.", "the path's start": "In1 4.08 0.00 17.03; In6 4.07 3.53 17.39; N16 5.13 1.79 16.56; N17 2.04 3.54 16.57; N20 5.12 5.27 16.57; C126 4.07 3.44 19.57; H127 4.17 4.44 19.99; H128 3.12 3.03 19.94; H129 4.92 2.85 19.93; O130 3.76 0.12 19.30; H131 3.82 1.01 19.67; H132 2.89 -0.23 19.54", "the saddle": "In1 4.07 0.02 17.14; In6 4.08 3.47 17.21; N16 5.16 1.77 16.51; N17 2.03 3.52 16.59; N20 5.12 5.27 16.59; C126 4.07 3.43 19.59; H127 4.42 4.45 19.36; H128 3.09 3.54 20.04; H129 4.81 3.11 20.33; O130 3.94 0.86 19.09; H131 4.02 2.15 19.14; H132 3.21 0.57 19.65", "the path's end": "In1 4.07 -0.02 17.24; In6 4.08 3.50 17.01; N16 5.16 1.75 16.54; N17 2.01 3.53 16.58; N20 5.14 5.30 16.57; C126 4.09 3.67 19.77; H127 4.99 4.19 19.45; H128 3.18 4.20 19.50; H129 4.13 3.66 20.86; O130 4.12 0.47 19.20; H131 4.08 2.61 19.48; H132 3.68 -0.15 19.79"}, "run_times": ["relaxations with the learned potential PET-MAD and D3(BJ) (129 atoms): 36 s on 8 vCPUs (AMD EPYC).", "search for the step's paths with the learned potential PET-MAD and D3(BJ) (132 atoms): 2,921 s on 16 vCPUs (AMD EPYC).", "r²SCAN+rVV10 relaxation in our DFT code, with the learned potential PET-MAD choosing the steps, 4 runs (127 to 132 atoms): 157 to 225 s each on 16 vCPUs (AMD EPYC, Intel Xeon, Intel Xeon 6975P-C).", "r²SCAN+rVV10 single point in our DFT code, with a search for lower electronic states, 7 runs (127 to 132 atoms): 172 to 613 s each on 16 vCPUs (AMD EPYC, Intel Xeon).", "r²SCAN+rVV10 relaxation of a molecule in our DFT code, with the learned potential PET-MAD choosing the steps, 2 runs (3 to 5 atoms): 20 to 49 s each on 8 vCPUs (AMD EPYC, Intel Xeon).", "r²SCAN+rVV10 single point of a molecule in our DFT code, with a search for lower electronic states, 2 runs (3 to 5 atoms): 17 to 49 s each on 8 vCPUs (AMD EPYC, Intel Xeon).", "r²SCAN+rVV10 search for saddles and their ends in our DFT code, with the learned potential PET-MAD choosing the steps (132 atoms): 1,202 s on 16 vCPUs (AMD EPYC).", "rev-vdW-DF2 single point of a molecule in our DFT code, with a search for lower electronic states, 2 runs (3 to 5 atoms): 19 s each on 8 vCPUs (AMD EPYC).", "RPBE single point of a molecule in our DFT code, with a search for lower electronic states, 2 runs (3 to 5 atoms): 12 to 13 s each on 8 vCPUs (AMD EPYC).", "HSE06-D3(BJ) single point of a molecule in our DFT code, with a search for lower electronic states, 2 runs (3 to 5 atoms): 17 to 21 s each on 8 vCPUs (AMD EPYC).", "ωB97M-V single point of a molecule in our DFT code, with a search for lower electronic states, 2 runs (3 to 5 atoms): 49 to 63 s each on 8 vCPUs (AMD EPYC, Intel Xeon).", "rev-vdW-DF2 single point in our DFT code, with a search for lower electronic states (129 atoms): 409 s on 16 vCPUs (Intel Xeon).", "RPBE single point in our DFT code, with a search for lower electronic states (129 atoms): 162 s on 16 vCPUs (Intel Xeon).", "HSE06-D3(BJ) single point in our DFT code, with a search for lower electronic states (129 atoms): 1,217 s on 16 vCPUs (AMD EPYC).", "a run of our DFT code that needed more memory, 2 runs (127 to 129 atoms): 1,442 to 3,682 s each on 16 vCPUs (AMD EPYC, Intel Xeon).", "ωB97M-V single point in our DFT code, with a search for lower electronic states (129 atoms): 4,291 s on 32 vCPUs (AMD EPYC 9755).", "rev-vdW-DF2 single points on 4 structures in our DFT code, with a search for lower electronic states (132 atoms): 747 s on 16 vCPUs (Intel Xeon).", "RPBE single points on 4 structures in our DFT code, with a search for lower electronic states (132 atoms): 491 s on 16 vCPUs (AMD EPYC).", "HSE06-D3(BJ) single points on 4 structures in our DFT code, with a search for lower electronic states (132 atoms): 5,722 s on 16 vCPUs (AMD EPYC).", "ωB97M-V single points on 4 structures in our DFT code, with a search for lower electronic states (132 atoms): 331 s on one H100.", "r²SCAN+rVV10 force constants by finite differences in our DFT code, 5 runs (127 to 132 atoms): 926 to 2,332 s each on 16 vCPUs (AMD EPYC, Intel Xeon).", "r²SCAN+rVV10 force constants by finite differences in our DFT code, 2 runs (3 to 5 atoms): 47 to 94 s each on 8 vCPUs (AMD EPYC)."]}